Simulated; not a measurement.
{"formula": "Fr3(B12H12)Cl", "space_group": "R-3m", "property": "spin–orbit splittings at the band edges", "method": {"name": "r²SCAN with spin–orbit coupling", "program": "dft", "known_error": "In our tests on 11 semiconductors with no atom heavier than tellurium, r²SCAN's split-off energies were typically 5% under the measured ones (in Carrier and Wei, arXiv:cond-mat/0403409), while its gaps are usually too narrow, and its spin splittings have had only one test against measurement (Sakano et al., arXiv:1205.3005)."}, "notes": ["The bands, and so the gap, were made self-consistent with spin–orbit coupling, with no atom moved.", "The crystal has an inversion, which with time reversal keeps every level twofold, so no band's spins are split.", "The remaining notes are on the crystal's structure and ground state.", "Nearly all the compounds of Fr from which the hull is built are copies of like elements' compounds, so a missing competing phase is likelier than usual.", "The gap in r²SCAN is typically 20 to 30% too narrow, by our tests."], "values": {"r²SCAN_gap_without_the_coupling_eV": 5.28, "r²SCAN_gap_with_the_coupling_eV": 5.25, "valence_top_at": "Γ", "conduction_bottom_at": "Γ", "valence_spin_splitting_meV": 0, "valence_spin_splitting_coefficient_α_eV_Å": 0, "conduction_spin_splitting_meV": 0, "conduction_spin_splitting_coefficient_α_eV_Å": 0}, "structure": {"cell": {"a": 10.53, "c": 12.008}, "sites": [["Fr", "9d", 0.5, 0, 0.5], ["B", "18h", 0.0562, 0.9438, 0.3882], ["B", "18h", 0.0909, 0.9091, 0.5265], ["H", "18h", 0.0965, 0.9035, 0.3097], ["H", "18h", 0.1554, 0.8446, 0.5462], ["Cl", "3a", 0, 0, 0]], "relaxed_in": "r²SCAN", "starting_structure": "a guess, made by putting other elements into another crystal's structure, with its cell estimated from like compounds, by learned potentials and a fit to DFT's volumes"}, "ground_state": {"method": "r²SCAN", "program": "dft", "energy_above_hull_meV_per_atom": 0, "magnetic_order": "none"}, "notes_on_the_results": {"notes": ["Without the coupling, neither edge is a threefold level that lies clear of the other bands, so no split-off energy is given."]}, "run_times": {"this_property": ["r²SCAN+SOC single point with band energies (28 atoms, 32 k-points, with a search for the band edges over many further k-points): 4.3 min on 16 vCPUs (Intel Xeon)."]}}